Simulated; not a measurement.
{"subject": "A step of wet etching: the Si–H bond of Si(SiH₃)₃–H, attacked in water by ClO⁻, as an oxidant, with 3 further water molecules", "context": "The cluster is a free molecule that stands for one site of silicon, with no lattice to hold it. The etchant is met in alkaline hypochlorite. Clusters and etchants are crossed systematically, so this needn't be a workable etch, and one step's rate isn't a film's etch rate.", "cluster_smiles": "[SiH3][Si:1]([SiH3])([SiH3])[H:2]", "etchant_smiles": "[O-:3][Cl:4]", "numbered_atoms": "1 is the centre, 2 leaves it, and 3 or an atom like it attacks, and parts from 4. Protons on N, O, S and halogens are free to move, so the names are of the starting forms.", "total_charge": -1, "method": {"search": "A learned potential (OrbMol-v2), with a correction for the solvent that we fitted to DFT, searched at random for the complexes, intermediates and saddles, with protons passing directly or by way of the other molecules. It kept only paths on which the named etchant breaks the named bond, though a water may bind the centre too, and which leave the cluster's other bonds whole. So an attack by another of the molecules, on another bond or on a capping group may be faster. Most of that search ran on a quicker network that we taught to copy the potential, which then refined the lowest. All structures are closed shells, so no path by way of radicals, or of the solid's own electrons and holes, was searched.", "structures_and_vibrations": "B3LYP-D4 in PySCF, in a C-PCM continuum of water with SMD's radii (but at least 2 Å for metals), then converged the lowest candidates, followed each saddle downhill to both its ends by relaxations in short steps, and gave the vibrations, by differences of its forces. Its basis is def2-SVP on H to F, and def2-TZVP on heavier atoms without the main groups' f functions, with diffuse functions on N, chalcogens and halogens. Every structure, vibration and energy here is from DFT or beyond. ", "energies": "Final energies are single points by PySCF, in the def2-TZVPD basis with density fitting, in SMD's continuum of water at 25 °C, with SMD18's radii for Br and I and at least 2 Å for each metal. Elements past Kr have def2's scalar-relativistic core potentials, and there is no other relativity, no spin–orbit coupling and no counterpoise correction. The second continuum is C-PCM, with 1.2 times the van der Waals radii (1.32 Å for H, and at least 2.4 Å for metals) and no surface tensions. The values in a vacuum are on the same structures. There most ions with two or more negative charges don't bind their last electrons, which only the basis holds in. CCSD(T) is a composite estimate of its basis limit in a vacuum, with ωB97M-V's solvation energy added: Hartree–Fock in quadruple zeta, MP2's correlation extrapolated from triple and quadruple zeta (both by PySCF), and Psi4's DLPNO-CCSD(T) less its local MP2 in triple zeta, with its normal cut-offs, but for a tight one on pairs and looser ones on triples. The bases are jun-cc-pV(n+d)Z for H, B to F and Al to Cl, cc-pwCVnZ for the d block, and aug-cc-pwCVnZ less its highest diffuse shell for the heavier p block, with core potentials from Cu on. The d block's outer cores and the heavier p block's d shells are correlated, and other cores are frozen. On 14 small reactions of ours, the local approximation was 0.014 eV (0.6% of their mean size) from canonical CCSD(T) on average, and at most 0.04 eV (3%), and bound every complex a little too weakly.", "charges_and_bond_orders": "Charges, Wiberg's bond orders (both in intrinsic atomic orbitals) and frontier levels are ωB97M-V's in SMD. Atoms are numbered by their lines in that point's own structure, and angles are in degrees.", "free_energies": "A free energy adds to each method's energy the zero-point and thermal terms of a rigid rotor and harmonic oscillator, with Grimme's free-rotor entropy for soft modes, at 1 mol/L. Each state is the lowest arrangement that was found for it, with no symmetry number or entropy of conformers, so values are for one bond. Changes of conformer and of hydrogen bonds, the moves of protons away from an intermediate's centre or within the reactants' and products' complexes, and a metal's uptake of water are all taken to be fast.", "barriers_and_rates": "The barrier is the largest rise in free energy along the path, from the separate reactants, their complex, or any intermediate that is reached before that rise's top. B3LYP-D4, with estimated thermal terms, judges which minima off the path are so reached. But where such a minimum seemed deep enough to raise the barrier, and its way in lay within about 30 kJ/mol of that top, ωB97M-V at 25 °C settles it for all methods. Every method's barrier is along the path that is lowest by ωB97M-V, which needn't be its own lowest. Rates are Eyring's, with no tunnelling or recrossing. The continuum is that of pure water at 25 °C at every temperature, which is a rough stand-in for a hot or concentrated bath, and its own entropy is counted in the energy. Bringing molecules together costs a gas's entropy here, so a barrier from the separate reactants probably grows too fast with temperature, by roughly 15 kJ/mol in 100 K, and these rates give no reliable activation energy."}, "known_errors": "These calculations missed their check against measurements, in every method. On 31 measured rates of molecules in water, ωB97M-V's barriers are 13 kJ/mol (17%) off on average, which is over a hundredfold in rate. It orders 49 of 53 clearly different pairs of molecules' rates rightly, but its differences are about as far off as the measured ones are large. Against 19 etch rates of Si, Ge and their compounds, each taken as one site's barrier, it's 27 kJ/mol (30%) off, and orders only 16 of 21 clear pairs rightly, so it doesn't predict selectivities. Its 22 activation energies are 30 kJ/mol (51%) too low on average. No molecule tested an oxidation, fluoride's attack on Si, or any bond of Si or Ge but Si–O, and nothing tested HfO₂, ZrO₂, a low-k film or any III–V compound but AlN. For Si–Si and Si–H bonds, ωB97M-V's barriers are 4 kJ/mol (5%) off on average against five etch rates of silicon, in baths with no oxidant. The products' complex is the lowest oxidised form that was found, which may lie further steps beyond the last saddle. The search sought only the transfer of the oxidant's O, and not of its Cl, which may be much faster. In our own tests, three new searches in place of the one, with an earlier and less thorough way of following them up, moved 102 barriers by 4 kJ/mol (6%) on average, 13 of them by over 10, and by at most 26. Converging and vibrating the structures again in a triple-zeta basis on every atom moved 21 smaller cases' barriers by 1.2 kJ/mol (1.4%) on average, and by at most 4. The forces leave out the grid's response. Adding it, on a finer grid, moved 34 structures' free energies by 0.3 kJ/mol on average (0.4% of a typical barrier), and by at most 3.", "separate_reactants": {"about": "The zero of every level is the cluster alone at 1 mol/L, and the etchant together with its waters at 1 mol/L, each in the continuum.", "cluster": {"centre": "Si2", "centre's_charge": -0.0, "centre's_neighbours": [{"atoms": "Si2–H8", "group": "H, which leaves", "length_ang": 1.491, "bond_order": 0.96, "charge": -0.09}, {"atoms": "Si2–Si1", "group": "SiH₃", "length_ang": 2.346, "bond_order": 1.0, "charge": 0.41, "angle_from_the_leaving_atom": 109}, {"atoms": "Si2–Si3", "group": "SiH₃", "length_ang": 2.346, "bond_order": 1.0, "charge": 0.41, "angle_from_the_leaving_atom": 109}, {"atoms": "Si2–Si4", "group": "SiH₃", "length_ang": 2.346, "bond_order": 1.0, "charge": 0.41, "angle_from_the_leaving_atom": 109}], "highest_filled_eV": -9.767, "lowest_empty_eV": 1.078}, "etchant_with_its_waters": {"molecules": "OCl⁻ + 3 H₂O", "highest_filled_eV": -9.177, "imaginary_modes_counted_as_real_per_cm": ["35i"]}}, "mechanism": "oxidation in several steps", "lowest_path_found": [{"point": "the reactants' complex", "molecules": "Si₄H₁₀ + OCl⁻ + 3 H₂O", "free_energy_at_25_C_kJ_per_mol": {"ωB97M-V": 34.3, "PBE0-D3(BJ)": 39.4, "r²SCAN-D4": 35.1, "LC-ωPBE-D3(BJ)": 39.5, "CCSD(T)": 40.5, "ωB97M-V in C-PCM": 34.1}, "energy_without_thermal_terms_by_ωB97M-V_kJ_per_mol": -32.8, "centre": "Si2", "centre's_charge": 0.01, "centre's_neighbours": [{"atoms": "Si2–H5", "group": "H, which leaves", "length_ang": 1.498, "bond_order": 0.94, "charge": -0.12}, {"atoms": "Si2–Si1", "group": "SiH₃", "length_ang": 2.341, "bond_order": 1.0, "charge": 0.42, "angle_from_the_leaving_atom": 108}, {"atoms": "Si2–Si3", "group": "SiH₃", "length_ang": 2.341, "bond_order": 1.0, "charge": 0.42, "angle_from_the_leaving_atom": 108}, {"atoms": "Si2–Si4", "group": "SiH₃", "length_ang": 2.343, "bond_order": 1.0, "charge": 0.41, "angle_from_the_leaving_atom": 105}]}, {"point": "saddle 1", "what": "Between the two ends of its descents, Si2–O6 forms.", "unstable_mode_per_cm": "69i", "that_mode_mostly_changes": ["Si2–O6"], "free_energy_at_25_C_kJ_per_mol": {"ωB97M-V": 55.9, "PBE0-D3(BJ)": 62.9, "r²SCAN-D4": 60.0, "LC-ωPBE-D3(BJ)": 64.1, "CCSD(T)": 64.3, "ωB97M-V in C-PCM": 58.1}, "energy_without_thermal_terms_by_ωB97M-V_kJ_per_mol": -7.4, "centre": "Si2", "centre's_charge": 0.09, "centre's_neighbours": [{"atoms": "Si2–H5", "group": "H, which leaves", "length_ang": 1.533, "bond_order": 0.84, "charge": -0.2}, {"atoms": "Si2–Si1", "group": "SiH₃", "length_ang": 2.341, "bond_order": 0.99, "charge": 0.4, "angle_from_the_leaving_atom": 96}, {"atoms": "Si2–Si3", "group": "SiH₃", "length_ang": 2.344, "bond_order": 0.99, "charge": 0.41, "angle_from_the_leaving_atom": 97}, {"atoms": "Si2–Si4", "group": "SiH₃", "length_ang": 2.336, "bond_order": 0.99, "charge": 0.41, "angle_from_the_leaving_atom": 95}, {"atoms": "Si2–O6", "group": "O(Cl)", "length_ang": 2.397, "bond_order": 0.13, "charge": -0.8, "hydrogen_bonds_accepted": 1, "angle_from_the_leaving_atom": 176}]}, {"point": "intermediate 1", "what": "an adduct", "molecules": "Si₄H₁₀OCl⁻ + 3 H₂O", "free_energy_at_25_C_kJ_per_mol": {"ωB97M-V": 52.4, "PBE0-D3(BJ)": 53.5, "r²SCAN-D4": 47.4, "LC-ωPBE-D3(BJ)": 64.7, "CCSD(T)": 60.3, "ωB97M-V in C-PCM": 50.4}, "energy_without_thermal_terms_by_ωB97M-V_kJ_per_mol": -12.5, "centre": "Si2", "centre's_charge": 0.32, "centre's_neighbours": [{"atoms": "Si2–H5", "group": "H, which leaves", "length_ang": 1.496, "bond_order": 0.89, "charge": -0.15}, {"atoms": "Si2–Si1", "group": "SiH₃", "length_ang": 2.475, "bond_order": 0.79, "charge": 0.2, "angle_from_the_leaving_atom": 90}, {"atoms": "Si2–Si3", "group": "SiH₃", "length_ang": 2.361, "bond_order": 0.92, "charge": 0.34, "angle_from_the_leaving_atom": 124}, {"atoms": "Si2–Si4", "group": "SiH₃", "length_ang": 2.346, "bond_order": 0.96, "charge": 0.33, "angle_from_the_leaving_atom": 117}, {"atoms": "Si2–O6", "group": "O(Cl)", "length_ang": 1.93, "bond_order": 0.33, "charge": -0.74, "hydrogen_bonds_accepted": 1, "angle_from_the_leaving_atom": 90}]}, {"point": "saddle 2", "what": "Between the two ends of its descents, H5–O6 forms, Si2–H5 breaks and O6–Cl7 breaks.", "unstable_mode_per_cm": "465i", "that_mode_mostly_changes": ["H5–O6", "O6–Cl7"], "free_energy_at_25_C_kJ_per_mol": {"ωB97M-V": 98.1, "PBE0-D3(BJ)": 78.4, "r²SCAN-D4": 50.5, "LC-ωPBE-D3(BJ)": 124.6, "CCSD(T)": 92.5, "ωB97M-V in C-PCM": 96.7}, "energy_without_thermal_terms_by_ωB97M-V_kJ_per_mol": 40.7, "centre": "Si2", "centre's_charge": 0.36, "centre's_neighbours": [{"atoms": "Si2–H5", "group": "H, which leaves", "length_ang": 1.57, "bond_order": 0.63, "charge": -0.09}, {"atoms": "Si2–Si1", "group": "SiH₃", "length_ang": 2.349, "bond_order": 0.95, "charge": 0.35, "angle_from_the_leaving_atom": 124}, {"atoms": "Si2–Si3", "group": "SiH₃", "length_ang": 2.35, "bond_order": 0.95, "charge": 0.33, "angle_from_the_leaving_atom": 124}, {"atoms": "Si2–Si4", "group": "SiH₃", "length_ang": 2.429, "bond_order": 0.83, "charge": 0.27, "angle_from_the_leaving_atom": 84}, {"atoms": "Si2–O6", "group": "O(Cl)", "length_ang": 1.789, "bond_order": 0.46, "charge": -0.69, "hydrogen_bonds_accepted": 1, "angle_from_the_leaving_atom": 64}], "other_changing_bonds": [{"atoms": "H5–O6", "length_ang": 1.778, "bond_order": 0.18}, {"atoms": "O6–Cl7", "length_ang": 1.972, "bond_order": 0.72}]}, {"point": "the products' complex", "molecules": "Si₄H₁₀O + Cl⁻ + 3 H₂O", "free_energy_at_25_C_kJ_per_mol": {"ωB97M-V": -355.4, "PBE0-D3(BJ)": -351.9, "r²SCAN-D4": -353.6, "LC-ωPBE-D3(BJ)": -354.0, "CCSD(T)": -357.6, "ωB97M-V in C-PCM": -361.4}, "energy_without_thermal_terms_by_ωB97M-V_kJ_per_mol": -427.1, "centre": "Si2", "centre's_charge": 0.5, "centre's_neighbours": [{"atoms": "Si2–H5", "group": "H(O), which leaves", "length_ang": 2.337, "bond_order": 0, "charge": 0.38}, {"atoms": "Si2–Si1", "group": "SiH₃", "length_ang": 2.354, "bond_order": 0.96, "charge": 0.36}, {"atoms": "Si2–Si3", "group": "SiH₃", "length_ang": 2.354, "bond_order": 0.95, "charge": 0.36}, {"atoms": "Si2–Si4", "group": "SiH₃", "length_ang": 2.347, "bond_order": 0.97, "charge": 0.39}, {"atoms": "Si2–O6", "group": "OH", "length_ang": 1.674, "bond_order": 0.74, "charge": -0.87, "hydrogen_bonds_accepted": 2}]}], "barrier": {"at_25_C_kJ_per_mol": {"ωB97M-V": 98.1, "PBE0-D3(BJ)": 78.4, "r²SCAN-D4": 60.0, "LC-ωPBE-D3(BJ)": 124.6, "CCSD(T)": 92.5, "ωB97M-V in C-PCM": 96.7}, "range_over_the_methods_kJ_per_mol": 64.6, "that_range_as_percent_of_ωB97M-V's_barrier": 66, "by_ωB97M-V_it_runs": "from the separate reactants to saddle 2", "its_parts_by_ωB97M-V_kJ_per_mol": {"energy_in_a_vacuum": -21.8, "the_continuum": 62.5, "zero_point_energy": 2.1, "thermal_enthalpy": 0.8, "minus_T_times_entropy": 54.5}, "the_same_rise_by_the_structures'_B3LYP-D4_kJ_per_mol": 83.4}, "rates": [{"celsius": 25, "barrier_by_ωB97M-V_kJ_per_mol": 98.1, "log10_of_the_rate_per_second_with_1_mol_per_L_of_etchant": {"ωB97M-V": -4.4, "PBE0-D3(BJ)": -0.9, "r²SCAN-D4": 2.3, "LC-ωPBE-D3(BJ)": -9.0, "CCSD(T)": -3.4, "ωB97M-V in C-PCM": -4.1}, "log10_of_the_dilute_rate_constant_from_the_separate_reactants_by_ωB97M-V_L_per_mol_s": -4.4}, {"celsius": 80, "barrier_by_ωB97M-V_kJ_per_mol": 108.0, "log10_of_the_rate_per_second_with_1_mol_per_L_of_etchant": {"ωB97M-V": -3.1, "PBE0-D3(BJ)": -0.2, "r²SCAN-D4": 2.5, "LC-ωPBE-D3(BJ)": -7.0, "CCSD(T)": -2.3, "ωB97M-V in C-PCM": -2.9}}], "another_path": {"mechanism": "oxidation in one step", "points": ["the reactants' complex", {"point": "saddle 3", "what": "Between the two ends of its descents, Si2–O6 forms, H5–O6 forms, Si2–H5 breaks and O6–Cl7 breaks.", "unstable_mode_per_cm": "453i", "that_mode_mostly_changes": ["H5–O6", "O6–Cl7"], "free_energy_at_25_C_kJ_per_mol": {"ωB97M-V": 103.7, "PBE0-D3(BJ)": 82.8, "r²SCAN-D4": 52.2, "LC-ωPBE-D3(BJ)": 132.2, "CCSD(T)": 94.0, "ωB97M-V in C-PCM": 98.0}, "energy_without_thermal_terms_by_ωB97M-V_kJ_per_mol": 44.4, "centre": "Si2", "centre's_charge": 0.35, "centre's_neighbours": [{"atoms": "Si2–H5", "group": "H, which leaves", "length_ang": 1.571, "bond_order": 0.62, "charge": -0.08}, {"atoms": "Si2–Si1", "group": "SiH₃", "length_ang": 2.348, "bond_order": 0.95, "charge": 0.35, "angle_from_the_leaving_atom": 123}, {"atoms": "Si2–Si3", "group": "SiH₃", "length_ang": 2.348, "bond_order": 0.95, "charge": 0.35, "angle_from_the_leaving_atom": 123}, {"atoms": "Si2–Si4", "group": "SiH₃", "length_ang": 2.425, "bond_order": 0.83, "charge": 0.28, "angle_from_the_leaving_atom": 83}, {"atoms": "Si2–O6", "group": "O(Cl)", "length_ang": 1.797, "bond_order": 0.45, "charge": -0.66, "hydrogen_bonds_accepted": 2, "angle_from_the_leaving_atom": 63}], "other_changing_bonds": [{"atoms": "H5–O6", "length_ang": 1.779, "bond_order": 0.18}, {"atoms": "O6–Cl7", "length_ang": 1.979, "bond_order": 0.7}]}, "the products' complex"], "barrier_at_25_C_kJ_per_mol": {"ωB97M-V": 103.7, "PBE0-D3(BJ)": 82.8, "r²SCAN-D4": 52.2, "LC-ωPBE-D3(BJ)": 132.2, "CCSD(T)": 94.0, "ωB97M-V in C-PCM": 98.0}}, "net_reaction": {"about": "That bond's reaction with the neutral reagent, between separate molecules in the continuum with no explicit water, each at 1 mol/L but for water, which is pure. The path's own products may differ from these, as by taking up water. Against eight measured equilibria, ωB97M-V's net reactions are 28 kJ/mol (109%) too favourable for the four in which HF replaces a borate's OH, and 6 (47%) off on average for the rest.", "smiles": "OCl + [SiH3][SiH]([SiH3])[SiH3] >> Cl + O[Si]([SiH3])([SiH3])[SiH3]", "free_energy_at_25_C_kJ_per_mol": {"ωB97M-V": -306.9, "PBE0-D3(BJ)": -302.2, "r²SCAN-D4": -306.1, "LC-ωPBE-D3(BJ)": -311.6, "CCSD(T)": -311.2, "ωB97M-V in C-PCM": -307.2}, "energy_without_thermal_terms_by_ωB97M-V_kJ_per_mol": -312.9}, "starts_in_the_search": 8381, "series": ["Si–H, with H or SiH₃ on the centre, in which what changes is the number of SiH₃ groups on the centre", "Si–H, with OH or SiH₃ on the centre, in which what changes is the number of SiH₃ groups on the centre", "Si–H, with F or SiH₃ on the centre, in which what changes is the number of SiH₃ groups on the centre", "Si–H, with SiH₃ or GeH₃ on the centre, in which what changes is the number of GeH₃ groups on the centre", "M–H with three M′H₃ groups, in which what changes is the elements M and M′", "Si–H, with SiH₃ or OSiH₃ on the centre, in which what changes is the number of OSiH₃ groups on the centre", "Si(SiH₃)₃–H with each etchant"], "structures_ang": {"the separate cluster": ["Si -0.854 -2.035 -0.219", "Si -0.554 0.232 0.304", "Si -0.176 1.452 -1.663", "Si 1.281 0.477 1.745", "H 0.366 -2.557 -0.890", "H -1.093 -2.835 1.012", "H -2.010 -2.222 -1.136", "H -1.780 0.748 0.977", "H 1.048 0.942 -2.337", "H 0.017 2.896 -1.365", "H -1.322 1.314 -2.602", "H 1.491 1.907 2.096", "H 1.077 -0.292 3.001", "H 2.510 -0.028 1.078"], "the reactants' complex": ["Si 1.223 2.221 -1.320", "Si 0.170 0.282 -2.100", "Si -2.151 0.315 -1.788", "Si 1.115 -1.643 -1.157", "H 0.443 0.170 -3.568", "O -0.572 0.801 0.818", "Cl -1.345 2.148 1.513", "O 0.500 -1.874 3.363", "O -1.795 -1.277 1.872", "O 1.605 0.443 2.252", "H 0.248 3.272 -0.936", "H 2.126 1.950 -0.173", "H 2.074 2.795 -2.405", "H -2.633 1.626 -1.288", "H -2.832 0.076 -3.096", "H -2.608 -0.761 -0.874", "H 2.601 -1.592 -1.240", "H 0.739 -1.821 0.265", "H 0.664 -2.851 -1.905", "H -0.350 -1.794 2.874", "H -2.023 -1.872 1.143", "H -1.359 -0.482 1.428", "H 0.799 0.612 1.666", "H 2.347 0.364 1.636", "H 1.013 -1.108 3.021"], "saddle 1": ["Si -1.707 1.758 -0.602", "Si -1.469 -0.177 0.693", "Si -2.970 -1.927 0.275", "Si 0.552 -0.603 1.786", "H -2.166 0.388 1.937", "O -0.384 -0.925 -1.309", "Cl 0.070 -2.568 -1.300", "O 3.918 -1.167 -0.970", "O 1.851 0.429 -1.742", "O 1.984 2.578 0.087", "H -3.159 1.993 -0.852", "H -1.026 1.761 -1.921", "H -1.209 2.939 0.160", "H -4.313 -1.545 0.803", "H -3.147 -2.251 -1.164", "H -2.585 -3.180 0.981", "H 1.640 -1.230 0.999", "H 0.304 -1.466 2.978", "H 1.079 0.692 2.315", "H 3.627 -1.559 -0.134", "H 1.843 1.179 -1.110", "H 1.000 -0.077 -1.566", "H 1.774 2.267 0.982", "H 1.334 3.279 -0.080", "H 3.158 -0.589 -1.244"], "intermediate 1": ["Si 1.606 -2.067 -2.042", "Si -0.497 -1.307 -0.982", "Si -0.432 0.646 -2.307", "Si 0.538 -1.276 1.123", "H -1.163 -2.582 -1.392", "O -2.200 -0.631 -0.375", "Cl -3.115 -1.664 0.678", "O 1.279 1.856 3.571", "O 0.461 2.627 1.050", "O -2.136 1.785 0.870", "H 2.196 -3.275 -1.371", "H 2.744 -1.091 -2.102", "H 1.420 -2.501 -3.468", "H -1.565 1.611 -2.233", "H 0.801 1.396 -1.930", "H -0.282 0.263 -3.740", "H 0.892 -2.661 1.553", "H -0.239 -0.664 2.238", "H 1.824 -0.527 1.028", "H 0.997 2.102 2.657", "H 0.983 0.939 3.674", "H 0.964 2.192 0.345", "H -0.469 2.303 0.943", "H -2.174 0.895 0.433", "H -2.432 1.631 1.780"], "saddle 2": ["Si 2.164 -1.584 -1.927", "Si 0.669 -0.355 -0.595", "Si -1.174 0.419 -1.831", "Si -0.503 -2.298 0.273", "H 0.914 -0.039 0.923", "O 1.585 1.138 -0.230", "Cl 2.255 2.277 -1.693", "O -1.936 1.323 2.114", "O -0.136 2.979 0.888", "O -0.202 -0.168 3.678", "H 1.405 -2.597 -2.714", "H 3.122 -2.334 -1.064", "H 2.978 -0.791 -2.889", "H -2.338 0.668 -0.931", "H -0.957 1.667 -2.614", "H -1.596 -0.643 -2.789", "H 0.383 -3.133 1.141", "H -1.058 -3.222 -0.765", "H -1.659 -1.901 1.133", "H -1.331 1.940 1.630", "H -2.334 0.773 1.421", "H 0.512 2.362 0.467", "H -0.502 3.500 0.159", "H 0.566 -0.322 3.107", "H -0.827 0.342 3.108"], "the products' complex": ["Si -1.918 2.263 -0.533", "Si -0.385 0.549 -1.034", "Si 1.532 1.482 -2.034", "Si -1.367 -1.015 -2.483", "H 0.423 0.192 1.129", "O 0.026 -0.298 0.350", "Cl 1.286 -2.029 3.891", "O 1.053 0.773 2.538", "O 1.905 -2.392 0.750", "O -1.403 -1.983 2.128", "H -2.309 2.970 -1.783", "H -1.319 3.255 0.400", "H -3.145 1.710 0.101", "H 2.503 0.422 -2.416", "H 1.147 2.235 -3.259", "H 2.210 2.420 -1.099", "H -0.418 -2.119 -2.788", "H -2.593 -1.601 -1.876", "H -1.741 -0.342 -3.755", "H 1.942 1.138 2.405", "H 1.194 -0.066 3.045", "H 1.265 -1.715 0.448", "H 1.800 -2.371 1.725", "H -1.047 -1.419 1.411", "H -0.641 -2.061 2.742"], "saddle 3": ["Si -0.866 2.016 -1.808", "Si -0.830 0.111 -0.436", "Si -1.605 -1.832 -1.503", "Si -2.907 0.602 0.716", "H -0.238 0.115 1.019", "O 0.931 -0.216 -0.280", "Cl 2.063 -0.565 -1.866", "O 3.876 -0.516 2.175", "O 1.882 -2.311 1.246", "O 2.584 1.663 0.888", "H -0.665 3.241 -0.982", "H 0.158 2.043 -2.888", "H -2.204 2.137 -2.452", "H -0.719 -2.372 -2.569", "H -2.937 -1.563 -2.116", "H -1.797 -2.918 -0.499", "H -3.257 -0.481 1.686", "H -2.797 1.856 1.522", "H -4.099 0.774 -0.172", "H 3.230 -1.209 1.917", "H 3.497 0.300 1.781", "H 1.473 -1.597 0.700", "H 1.231 -2.487 1.943", "H 2.050 2.163 1.523", "H 1.946 1.045 0.458"]}, "run_times": ["search by a learned potential (OrbMol-v2) plus a model of solvation (25 atoms): 952 s on 32 vCPUs (AMD EPYC).", "convergence of saddles, with the descents to their ends, by B3LYP-D4 in C-PCM water, in PySCF, 3 runs (25 atoms): 531 to 933 s each on 8 vCPUs (AMD EPYC).", "relaxation of the lowest candidates by B3LYP-D4 in C-PCM water, in PySCF, 3 runs (25 atoms): 335 to 654 s each on 8 vCPUs (AMD EPYC).", "vibrations by B3LYP-D4 in C-PCM water, in PySCF, 8 runs (14 to 25 atoms): 98 to 975 s each on 16 vCPUs (AMD EPYC).", "search by a learned potential (OrbMol-v2) plus a model of solvation, 3 runs (11 to 15 atoms): 21 to 164 s each on 16 vCPUs (AMD EPYC).", "relaxation of the lowest candidates by B3LYP-D4 in C-PCM water, in PySCF, 5 runs (2 to 15 atoms): 16 to 142 s each on 4 vCPUs (AMD EPYC, Intel Xeon).", "vibrations by B3LYP-D4 in C-PCM water, in PySCF, 3 runs (2 to 11 atoms): 7 to 135 s each on 4 vCPUs (AMD EPYC).", "search by a learned potential (OrbMol-v2) plus a model of solvation, 2 runs (2 to 3 atoms): 9 to 51 s each on 4 vCPUs (AMD EPYC).", "def2-TZVPD single points in PySCF, in four functionals in SMD water, and in ωB97M-V also in C-PCM and a vacuum, 11 runs (2 to 25 atoms): 9 to 1,130 s each on 4 vCPUs (AMD EPYC)."]}